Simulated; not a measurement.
{"formula": "CoGe", "space_group": "P6_3/mmc", "property": "optical response and colour of a metal", "method": {"name": "r²SCAN", "program": "dft", "known_error": "In our tests on 21 metals, its reflectance near 633 nm missed the measured one by 4 percentage points in the median, but by 19 to 28 in copper, TiN and AuAl₂, and in an earlier test by 38 in VN."}, "notes": ["The spectrum is that of independent particles, without local fields or spin–orbit coupling. The free electrons' damping isn't calculated, but taken as 0.1 eV. The transitions between bands are smeared by 0.1 eV, and their lifetimes, which would smooth peaks and dips, are left out.", "A reflectance is a flat surface's at normal incidence, and the colour is that of its mirror reflection in daylight. They and ε are means over polarisations. The film is free-standing and has that mean ε, and the sunlight is AM1.5G. The sphere is far smaller than the wavelength, and a value for a range is a mean over photon energy. The dip is the lowest clear local minimum from 390 to 750 nm, and its place is only rough.", "The lowest plasmon is taken as the first energy at which ε₁ rises through zero with an ε₂ under 2, or under 5 if that zero is sharp. The strongest peak of energy loss can lie far higher. Over 8 eV ε₁ often grazes zero, so the plasmon can be many eV wide, and another zero could have counted. Its energy hasn't been tested against measurement.", "The remaining notes are on the crystal's structure and ground state.", "r²SCAN puts the magnetic metals Cr, Fe and Co too low in energy beside many of their compounds, so one that has been made can seem unstable, most of all where that element is among its competing phases."], "caution": "The crystal's structure or ground state is in some doubt; see the notes after the results.", "values": {"unscreened_plasma_energy_of_free_electrons_eV": 5.77, "least_unscreened_plasma_energy_over_polarisations_eV": 4.47, "polarisation_of_plasmon_and_onset": "across c", "lowest_plasmon_eV": 19.11, "interband_onset_eV": null, "reflectance_percent": {"450 nm": 37, "550 nm": 44, "633 nm": 51, "650 nm": 53}, "permittivity_at_633_nm": {"ε1": -2.8, "ε2": 10}, "dip_in_reflectance": {"wavelength_nm": 440, "reflectance_percent": 36}, "interband_ε2": {"0.5 eV": 22, "0.75 eV": 40, "1 eV": 46, "1.25 eV": 23, "1.5 eV": 14, "2 eV": 9.7, "3 eV": 9.6, "5 eV": 17}, "plasmonic_quality_−ε1/ε2_at_633_nm": 0.28, "colour_CIELAB": {"L*": 73, "a*": 2, "b*": 9, "C*": 9}, "sunlight_absorbed_by_an_opaque_piece_percent": 42, "daylight_through_a_10_nm_film_percent": 40, "width_of_hyperbolic_range_eV": 0.0, "absorption_of_a_small_sphere_in_water_um2_per_um3": {"400 to 700 nm": 19, "700 to 1350 nm": 6.1}, "mean_interband_ε2_from_800_to_2500_nm": 31}, "structure": {"cell": {"a": 3.49, "c": 5.064}, "sites": [["Co", "2a", 0, 0, 0], ["Ge", "2c", "1/3", "2/3", 0.25]], "relaxed_in": "r²SCAN", "starting_structure": "a calculated one from the Alexandria database"}, "ground_state": {"method": "r²SCAN", "program": "dft", "energy_above_hull_meV_per_atom": 112, "magnetic_order": "none"}, "notes_on_the_results": {"notes": ["The free electrons' plasma energy is 5.77 eV (6.3 across c and 4.5 along c). The plasmon is given for light polarised across c, where the crystal conducts best. That polarisation's ε₁ first rises through zero at 2.66 eV, but with an ε₂ of 9.3 that is too damped to count as a plasmon. The lowest zero that is sharp, or has little loss, is the plasmon at 19.11 eV.", "Up to 8 eV, the mean ε₂ of the transitions between bands has local peaks of 48 at 0.9 eV and 17 at 4.9 eV. For light polarised across c, the ε₂ of the transitions between bands is already over 1 at 0.3 eV, the lowest energy that is looked at, so no onset is given. A clear window, in which it stays under 1 just above the plasmon, is looked for only where the plasmon lies under 5 eV.", "At 633 nm, by axis, ε is −6.8 + 11i across c and 5.0 + 9.1i along c. Depending on the polarisation, it reflects 60% across c and 35% along c, a contrast of 25 points.", "Between 0.5 and 5 eV, a small sphere of it in water absorbs with its most prominent peak at 2.68 eV, where its cross-section for each volume is 22 μm² per μm³ and ε is 0.20 + 9.2i for the polarisation that absorbs most. By 5 eV that cross-section has risen further, to 31. The sphere's plasmon needs ε₁ near −3.5 and a small ε₂.", "From 1.52 eV to 2.65 eV, ε₁ is negative for one polarisation and positive for another, and that is the widest of several such stretches. But to count as hyperbolic it has to be larger in size than ε₂ in both, and no such range is 0.05 eV wide. Within that stretch it comes nearest at 2.00 eV, where ε is −5.8 + 11i across c and 5.1 + 9.3i along c.", "The remaining notes are on the crystal's structure and ground state.", "The crystal lies 112 meV per atom above another structure of this formula, one built by analogy with a form of NiGe, in space group Pnma.", "Another structure of this formula, one from the Materials Project in space group P2_13, lies 27 meV per atom below the crystal."]}, "run_times": {"this_property": ["r²SCAN single point with independent-particle optics (4 atoms, 1,323 k-points, 61 bands, k·p interpolation between the k-points): 40 s on 4 vCPUs (AMD EPYC)."]}}